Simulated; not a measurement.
{"formula": "AgVWO6", "space_group": "P-31c", "property": "large polarons", "method": {"name": "r²SCAN, by Fröhlich's model and Feynman's solution of it, from the band masses, the Born charges and the vibrations at Γ", "program": "dft", "known_error": "In our tests on six simple semiconductors and halides, the electrons' coupling lay within 20% of the value that follows from measurements in five (listed by Devreese, arXiv:cond-mat/0004497) and was half of it in CuCl (whose measured phonon we took from memory), and holes, edges of d or f bands and compounds of Pb, Bi or Po weren't tested."}, "notes": ["Spin–orbit coupling is left out. Where an edge is made of the levels of W, other than s levels, it can change that carrier's mass severalfold, and the other values change with the mass.", "Masses are in electron masses, at the polar phonons' energy from each band edge, and α is the Fröhlich coupling. The model leaves out short-range forces, which can trap a carrier whatever its α.", "Here k is in the reciprocal vectors of the cell that is given.", "The remaining notes are on the crystal's structure and ground state.", "r²SCAN puts Cu's and Ag's filled d levels too high, so such a compound's gap is typically 0.8 to 1.5 eV too narrow, and can close."], "caution": "Some of these results are doubtful; see the notes after them.", "structure": {"cell": {"a": 5.041, "c": 9.904}, "sites": [["Ag", "2b", 0, 0, 0], ["V", "2c", "1/3", "2/3", 0.25], ["W", "2d", "2/3", "1/3", 0.25], ["O", "12i", 0.0057, 0.3834, 0.1431]], "relaxed_in": "r²SCAN", "starting_structure": "a calculated one from the Alexandria database"}, "values": {"electron_frohlich_coupling": null, "electron_polaron_binding_meV": null, "electron_polaron_mass_m_e": null, "hole_frohlich_coupling": null, "hole_polaron_binding_meV": null, "hole_polaron_mass_m_e": null, "mean_longitudinal_polar_phonon_meV": null}, "ground_state": {"method": "r²SCAN", "program": "dft", "energy_above_hull_meV_per_atom": 94, "magnetic_order": "none"}, "notes_on_the_results": {"notes": ["A vibration at Γ is imaginary, at 199i cm⁻¹, so the crystal would distort. That vibration's kinetic energy is 62% V and 34% W.", "ε∞ is 9.17. What follows is for the undistorted crystal, and leaves out any vibration that stays imaginary with the long wave's own field. By the others, 1/ε∞ − 1/ε₀, as a mean over directions, is 0.0934. The longitudinal polar modes that screen most lie between 39 and 85 meV. Of all this, only ε∞ counts as a value.", "Electrons, at a point near k = (0.33, 0.33, 0.48): the conductivity mass is 2.3, and α uses ⟨√m⟩² = 2.8. Summed over the polar modes, α is 2.31, and with a mean phonon of 62 meV the length √(ħ/2mω) is 4.7 Å. The polaron is bound by 147 meV, and its mass is 3.8. With the band's anisotropy, the coupling is taken to add to the polaron's mass as α = 2.63 would in a round band. By direction and band, the masses run from about 1.7 to 13 or more, so one mass stands for them only roughly. So heavy a carrier, with so short a length, may really be a small polaron, which this model doesn't describe. None of these numbers for the electrons counts as a value, since the crystal would distort.", "Holes, at M: the conductivity mass is 0.87, and α uses ⟨√m⟩² = 0.97. Summed over the polar modes, α is 1.35, and with a mean phonon of 66 meV the length √(ħ/2mω) is 7.7 Å. The polaron is bound by 90.2 meV, and its mass is 1.2. With the band's anisotropy, the coupling is taken to add to the polaron's mass as α = 1.57 would in a round band. By direction and band, the masses run from about 0.49 to 2.5 or more, so one mass stands for them only roughly. None of these numbers for the holes counts as a value, since the crystal would distort.", "With so narrow a calculated gap, ε∞ and a light band's mass can be far off, and the polarons' values with them."]}, "run_times": {"this_property": ["r²SCAN DFPT Γ-point phonons, permittivity and Born charges with their ground state (18 atoms, 144 k-points, further k-points of its own for the field's response): 2.5 min on 16 vCPUs (Intel Xeon).", "r²SCAN single point with band energies, 2 runs (18 atoms, 144 k-points): 12 s (bands at 98 k-points) and 17 s (bands at 71 k-points) on 16 vCPUs (Intel Xeon).", "r²SCAN single point with band energies, 2 runs (18 atoms, 144 k-points): 16 s (bands at 1 k-point) and 17 s (bands at 4 k-points) on 4 vCPUs (Intel Xeon).", "Together these used 50 vCPU-minutes."]}}